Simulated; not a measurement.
{"formula": "CaLaSi4", "space_group": "I-4m2", "property": "electric field gradients and quadrupole couplings", "method": {"name": "r²SCAN", "program": "dft", "known_error": "In our tests on 74 crystals, 83 quadrupole couplings of various elements lay typically 10% from the measured ones, and within 25% four times in five, though small ones can be far off."}, "notes": ["The gradients are for atoms at rest. Vzz is the tensor's principal value of largest size. A coupling is the size of eQVzz/h, for the isotope's tabulated quadrupole moment Q (Stone, IAEA, INDC(NDS)-0833, 2021). A site's number counts its element's sites in the structure's order."], "caution": "Some of these results are doubtful; see the notes after them.", "structure": {"cell": {"a": 4.37, "c": 13.42}, "sites": [["Ca", "2a", 0, 0, 0], ["La", "2c", 0, 0.5, 0.25], ["Si", "4e", 0, 0, 0.4142], ["Si", "4f", 0, 0.5, 0.6641]], "relaxed_in": "r²SCAN", "starting_structure": "a calculated one from the Materials Project"}, "values": {"sites": {"Ca": {"Vzz_1e21_V_per_m2": -0.66, "asymmetry": 0.0, "isotope": "43Ca", "quadrupole_coupling_size_MHz": 0.651, "highest_NQR_line_MHz": 0.14}, "La": {"Vzz_1e21_V_per_m2": -1.39, "asymmetry": 0.0, "Vzz_axis": "along c", "isotope": "139La", "quadrupole_coupling_size_MHz": 6.94, "highest_NQR_line_MHz": 1.49}, "Si1": {"Vzz_1e21_V_per_m2": 3.77, "asymmetry": 0.7}, "Si2": {"Vzz_1e21_V_per_m2": 3.04, "asymmetry": 0.93}}}, "ground_state": {"method": "r²SCAN", "program": "dft", "energy_above_hull_meV_per_atom": 0, "magnetic_order": "none"}, "notes_on_the_results": {"notes": ["At Ca, Si1 and Si2, a coarser mesh of k-points may change the gradient by up to a quarter, or by 0.04 × 10²¹ V/m² where it is small.", "Where the asymmetry is near 1, Vzz's sign and axis say little."]}, "run_times": {"this_property": ["r²SCAN single point with electric field gradients (6 atoms, 3,087 k-points): 9 s on 16 vCPUs (AMD EPYC).", "r²SCAN single point with electric field gradients (6 atoms, 1,728 k-points): 19 s on 4 vCPUs (AMD EPYC).", "Together these used 3.7 vCPU-minutes."]}}